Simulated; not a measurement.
{"formula": "Ba2Rh4Sn3Sb", "space_group": "P-4m2", "property": "Mössbauer parameters", "of": {"nucleus": "119Sn"}, "method": {"name": "r²SCAN", "program": "dft", "known_error": "In our tests its isomer shifts missed 27 measured ones by 0.12 mm/s on average, and its splittings were typically a quarter off, and too large for tin(II)."}, "notes": ["The parameters are for atoms at rest. Velocities are for the γ ray of 23.87 keV. The splitting has the sign of eQVzz, for the excited level's tabulated quadrupole moment Q of −132 mb (Stone, IAEA, INDC(NDS)-0833, 2021). A site's number counts its element's sites in the structure's order.", "The hyperfine field rests on the calculated magnetic order, leaves out its orbital and dipolar parts, and isn't given as a value. At Sb in Pd₂MnSb it was 15% too large (Phys. Rev. C 13, OSTI 7362589).", "The isomer shift is against CaSnO₃ or SnO₂, from the density at the nucleus by a straight line that is fitted to the measured shifts of 27 sites. How well it ranks similar crystals hasn't been tested.", "Spin–orbit coupling is left out, which can move the gradients at and beside Sn and Sb. In our tests it moved some heavy elements' by next to nothing, and Bi's in Bi₂Se₃ by over half.", "The gradients are those of the magnetic state, whose order, uneven filling of the orbitals or slight distortion can give a site a gradient or an asymmetry that the structure's symmetry forbids."], "caution": "The crystal's structure or ground state is in some doubt; see the notes after the results.", "structure": {"cell": {"a": 4.688, "c": 10.609}, "sites": [["Ba", "2g", 0, 0.5, 0.2455], ["Rh", "1a", 0, 0, 0], ["Rh", "1b", 0.5, 0.5, 0], ["Rh", "2g", 0, 0.5, 0.6226], ["Sn", "1c", 0.5, 0.5, 0.5], ["Sn", "2g", 0, 0.5, 0.879], ["Sb", "1d", 0, 0, 0.5]], "relaxed_in": "r²SCAN", "starting_structure": "a calculated one from the Alexandria database"}, "values": {"sites": {"Sn1": {"isomer_shift_mm_per_s": 1.9, "quadrupole_splitting_mm_per_s": 0.9, "Vzz_1e21_V_per_m2": -10.8, "asymmetry": 0, "Vzz_axis": "along c", "contact_hyperfine_field_T": null}, "Sn2": {"isomer_shift_mm_per_s": 1.82, "quadrupole_splitting_mm_per_s": 0.66, "Vzz_1e21_V_per_m2": -8.0, "asymmetry": 0.09, "Vzz_axis": "along c (towards a neighbouring Rh)", "contact_hyperfine_field_T": null}}, "mean_isomer_shift_mm_per_s": 1.84}, "ground_state": {"method": "r²SCAN", "program": "dft", "energy_above_hull_meV_per_atom": 39, "magnetic_order": "ferromagnetic", "kind_of_order_is_decided_in_this_method": false}, "notes_on_the_results": {"notes": ["At Sn1 the calculation gives a contact hyperfine field of −0.1 T, counted as positive along the crystal's net spin moment.", "At Sn2 the calculation gives a contact hyperfine field of +1.4 T, counted as positive along the crystal's net spin moment.", "By Löwdin's projections, Sn1's valence shell holds 1.39 s and 2.55 p electrons, of which the p orbital along the axis of Vzz holds 0.94 electrons, and the two across it 0.80 each on average; Sn2's valence shell holds 1.35 s and 2.65 p electrons, of which the p orbital along the axis of Vzz holds 0.95 electrons, and the two across it 0.85 each on average. These counts move charge from anions to cations, so they compare only between sites with like neighbours, and to about 0.03 electron. In our tests an imbalance of under 0.2 electron followed the gradient poorly. In a few test crystals an s electron was worth about +3.6 mm/s of shift, and a p electron −0.4.", "The remaining notes are on the crystal's structure and ground state.", "The magnetic order is undecided, since the lowest states are too close to rank with confidence. DFT often gives a metal weak moments that the real one lacks, so this one's may not be real."]}, "run_times": {"this_property": ["r²SCAN single point with electric field gradients, 2 runs (10 atoms, spin-polarised): 64 s (784 k-points) and 80 s (1,690 k-points) on 16 vCPUs (AMD EPYC).", "r²SCAN single point (10 atoms, 384 k-points, spin-polarised): 50 s on 16 vCPUs (AMD EPYC).", "Together these used 52 vCPU-minutes."]}}